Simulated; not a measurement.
{"material": "amorphous Zn₆₉Hf₂₆Si₅ oxide", "nominal_atomic_percent": {"Hf": 11.26, "O": 56.71, "Si": 2.16, "Zn": 29.87}, "how_its_cells_were_made": "The learned potential PET-MAD-S 1.6 cooled 6 melts of about 100 atoms (starting temperature 3700 to 4400 K) at 82 to 97 K/ps, with its pressure corrected to DFT's, to 45% of their starting temperature, and then to 300 K in a few ps. VASP, in r²SCAN+rVV10 without spin, then relaxed each glass's atoms and volume at 0 K. Springs kept the hot anions from pairing. So fast a quench leaves more disorder than a real glass has, and the composition may really crystallise or unmix.", "cell": "Number 2 of 6. One cell's values scatter about the glass's.", "atoms_in_the_cell": {"Hf": 12, "O": 58, "Si": 2, "Zn": 30}, "structure": {"method": "A learned potential's quench, last relaxed in r²SCAN+rVV10 by our DFT code.", "cubic_cell_side_angstrom": 10.714, "positions_angstrom": {"Hf": [[1.39, 6.77, 0.5], [0.42, 1.17, 3.53], [9.41, 8.8, 9.33], [1.54, 4.02, 8.89], [1.05, 1.1, 10.42], [5.75, 2.03, 1.33], [10.17, 3.97, 1.66], [3.98, 9.5, 10.36], [8.06, 3.28, 4.3], [4.53, 7.13, 1.54], [6.41, 5.69, 6.68], [1.64, 5.52, 3.58]], "O": [[3.21, 7.58, 10.52], [10.31, 2.23, 0.64], [6.62, 4.01, 7.77], [5.37, 1.17, 8.07], [2.27, 3.63, 6.94], [10.57, 1.14, 5.79], [1.07, 9.88, 4.33], [10.24, 10.59, 9.98], [4.46, 2.75, 5.76], [4.26, 5.4, 6.51], [8.6, 4.9, 2.86], [1.34, 3.68, 2.47], [0.15, 5.71, 4.86], [9.0, 8.12, 3.23], [5.65, 6.38, 8.58], [5.72, 8.51, 0.42], [5.85, 5.83, 0.64], [0.2, 6.0, 2.11], [0.65, 2.17, 8.57], [0.62, 4.81, 10.61], [2.22, 10.28, 9.74], [2.58, 2.67, 10.27], [7.11, 1.72, 5.17], [2.61, 7.17, 4.26], [2.52, 7.73, 7.36], [1.49, 0.73, 1.78], [9.46, 10.6, 3.08], [6.91, 9.7, 3.3], [10.66, 8.89, 7.52], [5.65, 3.13, 10.31], [8.62, 8.91, 0.49], [5.73, 7.63, 6.06], [4.37, 0.66, 0.35], [9.82, 2.68, 3.34], [8.53, 9.57, 5.43], [4.48, 3.58, 2.22], [2.88, 5.88, 1.75], [2.61, 0.18, 6.95], [4.64, 9.99, 5.18], [3.12, 4.43, 4.47], [3.14, 5.15, 9.29], [0.1, 5.25, 7.99], [9.0, 3.54, 6.05], [7.14, 2.89, 2.39], [7.8, 9.46, 8.31], [8.21, 6.54, 6.4], [2.17, 1.62, 4.44], [1.06, 8.43, 1.53], [8.44, 6.99, 9.26], [3.74, 9.01, 2.08], [4.67, 9.18, 8.61], [8.58, 4.32, 0.07], [5.35, 6.8, 3.28], [6.54, 4.61, 4.88], [7.09, 0.72, 0.35], [4.81, 1.07, 2.93], [0.32, 7.47, 9.69], [8.32, 1.8, 8.71]], "Si": [[3.54, 4.05, 6.02], [8.48, 9.52, 3.83]], "Zn": [[5.95, 0.5, 4.37], [3.73, 2.51, 3.8], [9.48, 6.4, 3.65], [7.51, 3.44, 9.37], [5.04, 4.86, 9.7], [10.45, 9.91, 5.9], [3.68, 7.25, 5.85], [6.95, 0.36, 8.85], [3.3, 0.2, 2.09], [5.58, 8.43, 4.29], [1.55, 1.77, 6.62], [5.15, 4.88, 3.57], [7.05, 9.68, 1.25], [1.79, 9.52, 8.0], [9.61, 5.57, 9.63], [9.7, 5.28, 6.37], [7.24, 4.81, 1.46], [2.78, 10.52, 5.04], [3.83, 7.04, 8.61], [4.25, 1.91, 9.46], [6.16, 2.45, 6.73], [7.57, 8.39, 6.72], [9.53, 2.06, 7.22], [4.53, 10.36, 7.13], [2.82, 3.81, 1.19], [8.88, 1.21, 10.57], [10.04, 9.05, 1.73], [2.02, 8.64, 3.17], [6.72, 7.28, 9.95], [0.76, 7.05, 7.71]]}}, "density": {"method": "The volume that VASP's r²SCAN+rVV10 gave after the learned potential's quench.", "known_error": "It was 4% from the measured density (root mean square) in 45 oxide glasses and dense films.", "g_per_cm3": 6.87}, "thermal_conductivity": {"method": "Calculated by the harmonic theory of Allen and Feldman, in r²SCAN+rVV10 without spin, by our plane-wave PAW DFT code. That relaxed the cell's atoms again at its volume, to 0.003 eV/Å, and found its force constants by perturbation theory, at 500 eV and Γ. They were interpolated to 4×4×4 wavevectors, with the long-ranged forces of the Born charges. A mode's diffusivity sums its couplings to the others by the heat flux, and we gave that sum's delta function a Gaussian's standard deviation of 0.94 meV, which is four spacings of the lower half of the modes. The modes have Bose–Einstein statistics, and the structure is frozen at every temperature. Anharmonicity, the long free paths of sound waves, any electrons' heat and a film's interfaces are left out.", "known_error": "It usually reads low, and it failed its check on films. For about 55 bulk oxide glasses at room temperature, it gave a median 0.8 of the measured value, and 0.65 to 1.1 for eight in ten. About a quarter of those were measured as diffusivities, which we multiplied by our own heat capacities. For 19 oxide and nitride films the median was 0.8 too, but that range was 0.5 to 1.6, and it predicted the changes between one laboratory's films no better than assuming none. In–Zn and In–Ga–Zn oxides read 0.45 to 0.75, and no oxide of Hf or Zr could be checked. Other temperatures are nearly unchecked, and the cold values can be much lower still, as Si₃N₄'s was at 100 K.", "at_300_k_w_per_m_k": 0.746, "along_x_y_and_z_at_300_k_w_per_m_k": [0.769, 0.729, 0.741], "by_temperature_w_per_m_k": {"100 K": 0.423, "150 K": 0.552, "200 K": 0.642, "250 K": 0.703, "300 K": 0.746, "400 K": 0.798, "500 K": 0.826, "600 K": 0.843}}, "dielectric_response": {"method": "Perturbation theory in r²SCAN+rVV10 by our DFT code, on a shifted 2×2×2 mesh, with the ions' part from the harmonic modes at Γ. One soft mode can dominate that part in a cell.", "known_error": "These weren't themselves checked against measurements. In 356 oxide cells both constants were a median 2% above those of a method in VASP, whose static constant erred by about 25% against measured oxides. That one was 1.6 to 1.8 times too high for five of nine films with much La or Zr, and only 0.4 to 0.6 of the four highest measured constants, those of Nb₂O₅, SrTa₂O₆, LaLuO₃ and a bismuth borate.", "electronic_dielectric_constant": 4.06, "static_dielectric_constant": 15.9, "mean_born_charges_e": {"Hf": 4.91, "O": -2.24, "Si": 3.3, "Zn": 2.14}}, "run_times": ["r²SCAN+rVV10 relaxation, perturbation theory with a field and Allen–Feldman sums in our DFT code (102 atoms): 729 s on 16 vCPUs (AMD EPYC)."]}